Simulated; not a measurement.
{"formula": "NiAg2Zn5", "space_group": "I4/mmm", "property": "electric field gradients and quadrupole couplings", "method": {"name": "r²SCAN", "program": "our DFT code", "known_error": "In our tests on 74 crystals, 83 quadrupole couplings of various elements lay typically 10% from the measured ones, and within 25% four times in five, though small ones can be far off."}, "notes": ["The gradients are for atoms at rest. Vzz is the tensor's principal value of largest size. A coupling is the size of eQVzz/h, for the isotope's tabulated quadrupole moment Q (Stone, IAEA, INDC(NDS)-0833, 2021). A site's number counts its element's sites in the structure's order.", "The gradient at Ni is less sure than the known error says. In our repeats of gradients over 0.3 × 10²¹ V/m² that passed our other checks, our DFT code's and VASP's sizes differed by over a quarter at 17 of 48 sites of Ni and 12 of 44 of Ir, against 4% of all others."], "caution": "Some of these results are doubtful; see the notes after them.", "values": {"sites": {"Ni": {"Vzz_1e21_V_per_m2": 0.47, "asymmetry": 0.0, "isotope": "61Ni", "quadrupole_coupling_size_MHz": 1.83, "highest_NQR_line_MHz": 0.913}, "Ag": {"Vzz_1e21_V_per_m2": 3.34, "asymmetry": 0.0}, "Zn1": {"Vzz_1e21_V_per_m2": 3.13, "asymmetry": 0.0, "Vzz_axis": "along c", "isotope": "67Zn", "quadrupole_coupling_size_MHz": 9.22, "highest_NQR_line_MHz": 2.77}, "Zn2": {"Vzz_1e21_V_per_m2": -1.92, "asymmetry": 0.64, "Vzz_axis": "at right angles to c", "isotope": "67Zn", "quadrupole_coupling_size_MHz": 5.66, "highest_NQR_line_MHz": 1.59}}}, "structure": {"cell": {"a": 3.967, "c": 14.323}, "sites": [["Ni", "2a", 0, 0, 0], ["Ag", "4e", 0, 0, 0.2448], ["Zn", "2b", 0, 0, 0.5], ["Zn", "8g", 0, 0.5, 0.1132]], "relaxed_in": "r²SCAN", "starting_structure": "a calculated one from the Alexandria database"}, "ground_state": {"method": "r²SCAN", "program": "our DFT code", "energy_above_hull_meV_per_atom": 47, "magnetic_order": "none"}, "notes_on_the_results": {"notes": ["At Ni and Ag, a coarser mesh of k-points may change the gradient by up to a quarter, or by 0.04 × 10²¹ V/m² where it is small."]}, "run_times": {"this_property": ["Our DFT code, r²SCAN single point with electric field gradients (8 atoms, 3,888 k-points): 19 s on 16 vCPUs (AMD EPYC).", "Our DFT code, r²SCAN single point with electric field gradients (8 atoms, 1,728 k-points): 40 s on 4 vCPUs (AMD EPYC).", "Together these used 7.7 vCPU-minutes."]}}